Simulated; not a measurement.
{"formula": "YNi4Zn2", "space_group": "I4/mmm", "property": "Bader charges", "method": {"name": "r²SCAN, with Bader's analysis of the density", "program": "our DFT code", "known_error": "In our tests on over 100 crystals, our DFT code's and VASP's mean charges of an element differed by 0.01 e in the median, and by about 0.3 e at most, in perchlorates, where our DFT code's match a calculation with all the electrons."}, "notes": ["A Bader charge is not an oxidation state: in a salt it's usually smaller, and in an alloy it also counts how the atoms share the space.", "Our own script averages the atoms' charges, and gives any maximum of the density on a bond between two like atoms of a non-metal or metalloid to those atoms.", "Electrons between the atoms, as in an electride, count as an atom's unless the density has a maximum there."], "structure": {"cell": {"a": 6.189, "c": 4.918}, "sites": [["Y", "2a", 0, 0, 0], ["Ni", "8h", 0.3081, 0.3081, 0], ["Zn", "4d", 0, 0.5, 0.25]], "relaxed_in": "r²SCAN", "starting_structure": "a calculated one from the Alexandria database"}, "values": {"mean_charges_e": {"Y": 1.66, "Ni": -0.45, "Zn": 0.07}, "mean_basin_volumes_Å3": {"Y": 13.8, "Ni": 13.8, "Zn": 12.5}}, "ground_state": {"method": "r²SCAN", "program": "our DFT code", "energy_above_hull_meV_per_atom": 100, "magnetic_order": "none"}, "run_times": {"this_property": ["Our DFT code, r²SCAN single point with Bader charges (7 atoms, 10×10×10 k-mesh): 32 s on 4 vCPUs (Intel Xeon)."]}}